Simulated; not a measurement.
{"formula": "La3CoZn2", "space_group": "Pnma", "property": "relaxed structure and formation energy", "method": {"name": "r²SCAN", "program": "dft", "known_error": "On alloys and other crystals with few anions or none in our tests, it missed measured formation enthalpies by 0.05 eV per atom and volumes by 1.5% on average. Its competing phases and elements may have used any of our builds. Put on one zero, their energies agreed within 0.13 meV per atom in nine of ten, but about one magnetic run in fifty ended in another state."}, "notes": ["A learned potential took the relaxation's first steps, and DFT finished it. No distortion of lower symmetry was looked for, except any that an order of spins or orbitals brings, so the crystal may be unstable against one.", "The hull is built from a list of measured and predicted phases of these elements, in the same method. Most of those were relaxed by a learned potential and then loosely by DFT, which in a few left the potential's cell as it was.", "In our tests the cohesive energies of 22 transition metals missed by 0.4 eV per atom on average, and a compound carries its elements' errors in proportion.", "The states at the Fermi level are averaged over about 0.1 eV.", "A label such as La1 counts that element's sites, in the structure's order.", "The formation energy is relative to double hcp La, ferromagnetic fcc Co (lower in r²SCAN than its usual form) and hcp Zn.", "Our list of phases has no other structure of this formula, so none was compared.", "r²SCAN puts the magnetic metals Cr, Fe and Co too low in energy beside many of their compounds, so one that has been made can seem unstable, most of all where that element is among its competing phases. In our tests, the formation energies of CoSb, Co₂P, Zr₂Co, HfCo₂, FeGe, FeSi and Cr₃Si lay about 0.1 to 0.2 eV per atom above measured ones, but those of Pt's alloys with Cr or Fe (CrPt₃, FePt, FePt₃ and Fe₃Pt) lay about as far below."], "caution": "Some of these results are doubtful; see the notes after them.", "structure": {"cell": {"a": 12.824, "b": 3.847, "c": 12.646}, "sites": [["La", "4c", 0.0361, 0.25, 0.1312], ["La", "4c", 0.2363, 0.25, 0.7972], ["La", "4c", 0.3756, 0.25, 0.0511], ["Co", "4c", 0.1461, 0.25, 0.3881], ["Zn", "4c", 0.3117, 0.25, 0.4959], ["Zn", "4c", 0.4754, 0.25, 0.8221]], "relaxed_in": "r²SCAN", "before_relaxation": {"source": "a calculated one from the Alexandria database", "space_group": "Pnma", "cell": {"a": 12.815, "b": 3.87, "c": 12.654}, "sites": [["La", "4c", 0.0369, 0.25, 0.1298], ["La", "4c", 0.2359, 0.25, 0.7932], ["La", "4c", 0.3765, 0.25, 0.0491], ["Co", "4c", 0.1433, 0.25, 0.3853], ["Zn", "4c", 0.312, 0.25, 0.4934], ["Zn", "4c", 0.4787, 0.25, 0.8201]]}}, "values": {"formation_energy_eV_per_atom": -0.165, "energy_above_hull_meV_per_atom": 77, "cohesive_energy_eV_per_atom": 3.41, "band_gap_eV": 0.0, "states_at_fermi_level_per_eV_per_atom": 0.9, "unenhanced_sommerfeld_coefficient_mJ_per_K2_per_mol_of_atoms": 2.12, "density_g_per_cm3": 6.46, "volume_Å3_per_atom": 25.99, "magnetic_order": "ferromagnetic", "kind_of_order_is_decided_in_this_method": false, "net_moment_μB_per_formula_unit": 0.26, "dimensions_of_bonding": 3, "is_polar": false, "nearest_neighbours_Å": {"Co–Zn": 2.52, "La–Co": 2.7, "La–Zn": 3.08}, "neighbours": {"La1": "5 Zn (2 at 3.09, 2 at 3.23 and 1 at 3.30 Å), 1 Co at 3.54 Å and 4 La (2 at 3.85 and 2 at 3.94 Å)", "La2": "2 Co at 2.70 Å (91° apart), 3 Zn (1 at 3.08 and 2 at 3.22 Å) and 5 La (1 at 3.67, 2 at 3.85 and 2 at 3.93 Å) [1 more Zn at 3.67 Å]", "La3": "3 Co (2 at 2.83 and 1 at 3.55 Å), 5 Zn (2 at 3.15, 2 at 3.16 and 1 at 3.17 Å) and 7 La at 3.67 to 3.94 Å", "Co": "3 Zn (1 at 2.52 and 2 at 2.61 Å) and 6 La (4 at 2.70 to 2.83 and 2 at 3.54 to 3.55 Å)", "Zn1": "1 Co at 2.52 Å and 7 La at 3.16 to 3.30 Å", "Zn2": "2 Co at 2.61 Å (95° apart) and 6 La at 3.08 to 3.17 Å"}, "shortest_distances_of_other_pairs_Å": {"Co–Co": 3.85, "Zn–Zn": 3.85}, "lowest_mixture_of_other_formulas": [{"formula": "LaZn", "space_group": "Pm-3m", "share_of_atoms": 0.667, "formation_energy_eV_per_atom": -0.329, "structure_is_from": "the Materials Project"}, {"formula": "LaCo", "space_group": "P6_3/mmc", "share_of_atoms": 0.333, "formation_energy_eV_per_atom": -0.07, "structure_is_from": "our own calculations"}], "energy_above_that_mixture_meV_per_atom": 77}, "notes_on_the_results": {"notes": ["The magnetic order is undecided, since the lowest states are too close to rank with confidence. DFT often gives a metal weak moments that the real one lacks, so this one's may not be real."]}, "run_times": {"relaxation_and_ground_state": ["The learned potential PET-OMat, first guess at the structure, which DFT may not use (24 atoms): 13 s on 4 vCPUs (AMD EPYC).", "r²SCAN single point (24 atoms, 20 k-points, spin-polarised): 4.3 min on 4 vCPUs (Intel Xeon).", "r²SCAN single point, 14 runs: from 27 s (24 atoms, 90 k-points, light settings) to 7.0 min (24 atoms, 90 k-points, spin-polarised, light settings) on 16 vCPUs, summing to 28 min.", "r²SCAN relaxation (24 atoms, 90 k-points, spin-polarised, 6 steps): 1.8 min on 16 vCPUs (AMD EPYC).", "r²SCAN single point with band energies (24 atoms, 144 k-points, bands at 94 k-points, spin-polarised): 2.1 min on 16 vCPUs (AMD EPYC).", "Together these used 8.9 vCPU-hours."]}}